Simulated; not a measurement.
{"formula": "Ti2Mo", "space_group": "I4/mmm", "property": "Bader charges", "method": {"name": "r²SCAN, with Bader's analysis of the density", "program": "our DFT code", "known_error": "In our tests on over 100 crystals, our DFT code's and VASP's mean charges of an element differed by 0.01 e in the median, and by about 0.3 e at most, in perchlorates, where our DFT code's match a calculation with all the electrons."}, "notes": ["A Bader charge is not an oxidation state: in a salt it's usually smaller, and in an alloy it also counts how the atoms share the space.", "Our own script averages the atoms' charges, and gives any maximum of the density on a bond between two like atoms of a non-metal or metalloid to those atoms.", "Electrons between the atoms, as in an electride, count as an atom's unless the density has a maximum there."], "caution": "The crystal's structure or ground state is in some doubt; see the notes after the results.", "structure": {"cell": {"a": 3.213, "c": 9.602}, "sites": [["Ti", "4e", 0, 0, 0.349], ["Mo", "2a", 0, 0, 0]], "relaxed_in": "r²SCAN", "starting_structure": "a calculated one from the Open Quantum Materials Database"}, "values": {"mean_charges_e": {"Ti": 0.84, "Mo": -1.69}, "mean_basin_volumes_Å3": {"Ti": 12.8, "Mo": 24.1}}, "ground_state": {"method": "r²SCAN", "program": "our DFT code", "energy_above_hull_meV_per_atom": 47, "magnetic_order": "ferromagnetic", "kind_of_order_is_decided_in_this_method": false}, "notes_on_the_results": {"notes": ["The remaining notes are on the crystal's structure and ground state.", "The crystal lies 47 meV per atom above another structure of this formula, one built by analogy with a form of TiTaMo, in space group C2/m.", "The magnetic order is undecided, since the lowest states are too close to rank with confidence. DFT often gives a metal weak moments that the real one lacks, so this one's may not be real."]}, "run_times": {"this_property": ["Our DFT code, r²SCAN single point with Bader charges (3 atoms, 4,500 k-points, spin-polarised): 44 s on 4 vCPUs (AMD EPYC)."]}}